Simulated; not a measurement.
{"step": "Ir(CH3)(CO)3* + H* → Ir(CO)3* + CH4*", "face": "IrAl(110)", "about": "Part of a network of reactions for the thermal atomic layer deposition of IrAl on itself. The slab was cut from the crystal at rev-vdW-DF2's lattice (a = 3.006 Å), and is 6.5 Å thick, with its lowest 50% of atoms held and Al and Ir outermost. In rev-vdW-DF2 it had the lowest surface energy, by only 1 to 3%, of 8 endings of 5 low-index faces that aren't polar, each in its smallest cell, at chemical potentials midway between those of the film's equilibria with its two neighbouring solids. In rev-vdW-DF2's tests of this slab with Cl, CO and an adatom, a finer k-mesh than the energies' moved an energy of adsorption by up to 0.04 eV (2.2%), a wider cell (where the site was the same) by 0.02 eV (1.0%), and more held layers by 0.08 eV (4.1%), where the percentages are of those energies' mean size.", "method": "Plane-wave PAW DFT in our DFT code. rev-vdW-DF2 made the structures and vibrations, from starts that learned potentials proposed, and r²SCAN+rVV10, optB88-vdW and RPBE are single points on those structures. optB88-vdW is close kin to rev-vdW-DF2, so their agreement shows little, and RPBE has no dispersion, so it binds large fragments too weakly. A star marks what is adsorbed. Each fragment is alone in its cell on a clean face, where a film that grows is crowded and rough. Energies are electronic, with no zero-point energy unless they say so. The slab is Al32Ir32, with its lowest 32 atoms held, in a cell of 1.02 nm² by 25 Å, with a dipole correction. Its k-mesh is 2×2 shifted for structures and 3×3 for energies, which are extrapolated from a Gaussian smearing of 0.2 eV. Each energy had a search for lower electronic states. rev-vdW-DF2's also tested for a magnet, and the other methods have spin only where it found one. Wavenumbers are with the slab held still, so by the reduced mass the stretch of a bond to one of its atoms is too low, by up to about half where that atom is much the lighter. Reactants and products are each at their lowest found, and apart, from runs that aren't among those timed here. Atoms count as bonded within 1.22 times the sum of their covalent radii plus 0.1 Å, and hollows of different stacking aren't told apart.", "search": "The learned potential PET-MAD began 18 scans and 40 guesses with the bonds half made, and refined the lowest, which it also tried at 24 other places. Another learned potential climbed from 32 copies of the lowest tops. DFT tried 2 of the lowest paths, and a lower one may exist. Moves between sites and conformers are taken to be faster than the step. One calculator jumped between all these structures, which is the likely cause of any warning on its trajectory's energy.", "known_errors": ["Against 15 barriers of small molecules on Ru, Rh, Ir and NiAl, derived from measurements (three are those of functionals that match molecular beams, one of them RPBE), the mean absolute error was 0.41 eV (46% of the mean size) in rev-vdW-DF2, 0.50 (55%) in r²SCAN+rVV10, 0.35 (39%) in optB88-vdW and 0.16 (18%) in RPBE. On average rev-vdW-DF2 put the 7 from the gas 0.56 eV (77%) too low, the 5 splittings on the surface 0.29 eV (31%) too low and the 3 recombinations 0.28 eV (22%) too high. In rev-vdW-DF2, 29 differences between them of over 0.2 eV (0.87 on average) were 58% off, and 86% had the right sign. So rev-vdW-DF2 missed our pass mark (0.2 eV and 25%, with differences under 50% off and 85% right in sign). RPBE met it. Trends between faces are barely tested. No measured case had a halogen, a precursor or a large ligand, or was on Mo or a silicide.", "In all 26 whole reactions that were checked against tabulated enthalpies (of metal halides, carbonyls and RuO₄), all four methods put the way from the gaseous precursor to the film too far uphill, by a mean 1.6 to 1.9 eV a molecule (47% to 57% of the mean size). Their spread doesn't show this error, and how it's shared among the steps is unknown.", "A random 162 steps were searched again on PET-MAD alone, about three times as hard and from another seed. In rev-vdW-DF2 its top was over 0.1 eV lower (about 14% of a typical barrier) in 24, and that much higher in 11. Only 10 of the lower ones were converged saddles that lead to the products, and those were at most 0.5 eV lower.", "As a test of the program alone, VASP made r²SCAN+rVV10 single points on the same structures for 1099 steps of smaller fragments without spin. Its barriers differed from our DFT code's by a mean 0.004 eV (0.6% of their mean size), and by at most 0.03."], "outcome": "The top is a saddle that was converged on DFT's forces, with a negative curvature along its mode. DFT relaxations from its two sides gave the structures before and after it. Those could stop at 0.05 eV/Å, so either may be a shelf and no true minimum.", "top_above_the_reactants_eV": {"rev-vdW-DF2": 1.0, "r²SCAN+rVV10": 1.12, "optB88-vdW": 1.01, "RPBE": 1.03, "range": "0.12 eV, 12% of their mean size (0.12 eV without RPBE)"}, "reaction_energy_eV": {"rev-vdW-DF2": -0.09, "r²SCAN+rVV10": 0.08, "optB88-vdW": -0.16, "RPBE": -0.41, "range": "0.49 eV, 265% of their mean size (0.24 eV without RPBE)", "signs": "differ"}, "rates": {"about": "By transition-state theory, at kT/h over the highest in free energy of the top and the two sides, with no tunnelling, diffusion or count of equivalent paths. Where two fragments meet, a constant is per site, and is to be multiplied by both coverages. The adsorbate's atoms vibrate harmonically on a rigid slab, with imaginary modes and those under 50 cm⁻¹ raised to that, which understates the entropy of what is loosely bound.", "°C": [200, 300, 400], "forward": {"rev-vdW-DF2_zero_point_change_to_the_top_eV": -0.01, "rev-vdW-DF2_prefactor_over_the_top_at_300_°C_per_s": "8.4e+12", "log10_rate_constant_per_s": {"rev-vdW-DF2": [2.3, 4.2, 5.5], "r²SCAN+rVV10": [1.0, 3.1, 4.6], "optB88-vdW": [2.2, 4.1, 5.4], "RPBE": [2.0, 3.9, 5.3], "range": [1.3, 1.1, 0.9], "range_without_RPBE": [1.3, 1.1, 0.9]}}, "backward": {"rev-vdW-DF2_zero_point_change_to_the_top_eV": -0.07, "rev-vdW-DF2_prefactor_over_the_top_at_300_°C_per_s": "3.1e+10", "log10_rate_constant_per_s": {"rev-vdW-DF2": [-0.4, 1.5, 2.8], "r²SCAN+rVV10": [0.2, 1.9, 3.2], "optB88-vdW": [-1.2, 0.8, 2.2], "RPBE": [-4.2, -1.6, 0.1], "range": [4.4, 3.5, 3.1], "range_without_RPBE": [1.4, 1.1, 1.0]}}}, "in_rev-vdW-DF2": {"apart": {"Ir(CH3)(CO)3*": "Ir to 1 Al and 2 Ir; C to 1 Ir (×2)", "H*": "H to 1 Ir", "Ir(CO)3*": "Ir to 2 Al and 2 Ir; C to 1 Ir (×2)", "CH4*": "no bond to the slab"}, "along_the_path": {"before": {"eV_against_the_top_on_the_structures_mesh": -0.4, "parting_Ir1–C2_Å": 2.18, "forming_C2–H12_Å": 2.39, "bonded": "Ir to 2 Al and 2 Ir; C to 1 Ir (×2); H to 1 Al"}, "top": {"eV_against_the_top_on_the_structures_mesh": 0.0, "parting_Ir1–C2_Å": 2.32, "forming_C2–H12_Å": 1.57, "bonded": "Ir to 2 Al and 2 Ir; C to 1 Ir (×2)"}, "after": {"eV_against_the_top_on_the_structures_mesh": -1.11, "parting_Ir1–C2_Å": 3.98, "forming_C2–H12_Å": 1.1, "bonded": "Ir to 2 Al and 2 Ir; C to 1 Ir (×2)"}}, "at_the_top": {"bonds_to_the_slab_Å": {"Ir1–Al(s)": [2.53, 2.57], "Ir1–Ir(s)": [2.86, 2.88], "C6–Ir(s)": [2.02], "C10–Ir(s)": [2.01]}, "own_bonds_Å": {"Ir1–C2": 2.32, "Ir1–C6": 2.14, "C6–O7": 1.18, "Ir1–C8": 1.93, "C8–O9": 1.15, "Ir1–C10": 2.17, "C10–O11": 1.18, "Ir1–H12": 1.68}, "bader_charge_e": -1.09, "bader_charges_e": {"Ir1": -0.26, "C2": -0.14, "C6": 0.81, "O7": -1.1, "C8": 0.94, "O9": -1.1, "C10": 0.81, "O11": -1.1}, "work_function_eV": {"clean": 5.22, "with_it": 5.36}, "d_band_centre_of_the_bonded_atoms_when_clean_eV": -1.69, "largest_move_of_a_slab_atom_Å": 0.19, "wavenumbers_cm-1": "848i 14 50 61 68 71 82 92 128 139 142 207 220 331 388 391 422 432 438 444 486 496 515 612 890 931 1208 1409 1427 1799 1822 1908 2016 2980 3074 3102", "structure_Å": "Ir1 0.00 0.00 1.84; C2 0.81 1.28 3.60; H3 0.63 2.36 3.56; H4 0.17 0.84 4.37; H5 1.87 1.05 3.79; C6 1.82 -1.12 1.94; O7 2.49 -1.44 2.87; C8 -0.93 -1.34 2.87; O9 -1.46 -2.09 3.56; C10 -1.71 1.33 1.94; O11 -2.24 1.81 2.88; H12 0.94 1.37 2.03; Al(s) 0.97 1.39 -0.10; Al(s) -0.95 -1.32 -0.11; Ir(s) -1.74 1.27 -0.07; Ir(s) 1.76 -1.20 -0.08"}}, "run_times": ["a search for a fragment's poses with the learned potential PET-MAD (75 atoms): 603 s on 16 vCPUs (Intel Xeon).", "a search for a step's saddles with the learned potential PET-MAD (76 atoms): 1,914 s on 16 vCPUs (Intel Xeon).", "rev-vdW-DF2 search for a saddle and its ends in our DFT code, with the learned potential PET-MAD choosing the steps (76 atoms): 668 s on 16 vCPUs (Intel Xeon).", "rev-vdW-DF2 relaxation of a slab in our DFT code (64 atoms): 18 s on 16 vCPUs (AMD EPYC).", "rev-vdW-DF2 single point on a slab in our DFT code, with a search for lower electronic states, 3 runs (64 to 76 atoms): 13 to 226 s each on 16 vCPUs (AMD EPYC).", "r²SCAN+rVV10 single point on a slab in our DFT code, with a search for lower electronic states, 2 runs (64 to 76 atoms): 79 to 110 s each on 16 vCPUs (AMD EPYC).", "optB88-vdW single point on a slab in our DFT code, with a search for lower electronic states, 2 runs (64 to 76 atoms): 30 to 128 s each on 16 vCPUs (AMD EPYC, Intel Xeon).", "RPBE single point on a slab in our DFT code, with a search for lower electronic states, 2 runs (64 to 76 atoms): 19 to 97 s each on 16 vCPUs (AMD EPYC, Intel Xeon).", "searches for saddles and their ends with a learned potential, and not DFT (76 atoms): 48 s on one shared H100.", "rev-vdW-DF2 force constants of an adsorbate by finite differences in our DFT code, 2 runs (76 atoms): 382 to 387 s each on 16 vCPUs (AMD EPYC)."]}